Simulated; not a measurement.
{"formula": "ScMg4Zr", "space_group": "Pmmm", "property": "orbital make-up of the electronic states", "method": {"name": "r²SCAN, with Löwdin's projections of the states", "program": "our DFT code", "known_error": "In our tests on 61 crystals, our DFT code and VASP agreed within 0.05 eV on a centre and 1 point on a share nine times in ten, but another choice of orbitals often changes a share by 10 to 60% of itself, and typically moves a centre by 0.1 eV, or by 0.3 for an early metal's d and 0.7 for a metal's p."}, "notes": ["Our DFT code projects the states on free atoms' orbitals, made orthogonal by Löwdin's method, and our own script averages over energy, so counts and shares are approximate.", "A shell's centre is the mean energy of the middle 80% of its filled states, over all its element's atoms, and its marks are the means around their 10% and 90% points. Its count includes its share of the bonds, so a formally empty shell has one too.", "Energies are from the Fermi level, and states are counted down to −17 eV. A shell may have gaps between its marks, so its centre is a mean and needn't be a level. Weight in a distant band can pull a mark far out, and the centre too.", "Densities of states are of both spins, and are converged to about 5%, except beside narrow peaks and in dips. Those at the Fermi level are averaged over about 0.1 eV, so beside a steep edge they take in its tail.", "The rest of the states lies in shells that aren't named, such as most elements' outer s, or in no orbital, as between the atoms. Most metals' empty p shells aren't projected on, so their neighbours' counts and shares take in part of that weight.", "The d shell of Sc is wide enough to take in part of the neighbours' states, so its weight in the filled states and at the Fermi level can be too high."], "caution": "The crystal's structure or ground state is in some doubt; see the notes after the results.", "values": {"filled_shells": {"Sc 3d": {"electrons_per_atom": 2.1, "centre_eV": -0.95, "lower_mark_eV": -2.8, "upper_mark_eV": -0.1}, "Zr 4d": {"electrons_per_atom": 3.6, "centre_eV": -1.21, "lower_mark_eV": -2.9, "upper_mark_eV": -0.2}}, "states_at_the_fermi_level_per_eV_per_atom": 0.87, "mean_states_per_eV_per_atom_in_ranges_from_the_fermi_level": {"−1.5 to 0 eV": 0.75, "−0.3 to 0 eV": 0.9, "0 to 0.3 eV": 0.89, "0 to 1.5 eV": 0.89}, "shares_at_the_fermi_level_percent": {"Zr 4d": 35, "Sc 3d": 28, "the rest": 37}, "states_at_the_fermi_level_per_eV_per_atom_of_its_element": {"Sc 3d": 1.45, "Zr 4d": 1.83}}, "structure": {"cell": {"a": 3.129, "b": 5.02, "c": 8.7}, "sites": [["Sc", "1a", 0, 0, 0], ["Mg", "2s", 0.5, 0, 0.335], ["Mg", "2t", 0.5, 0.5, 0.1679], ["Zr", "1g", 0, 0.5, 0.5]], "relaxed_in": "r²SCAN", "starting_structure": "a calculated one from the Alexandria database"}, "ground_state": {"method": "r²SCAN", "program": "our DFT code", "energy_above_hull_meV_per_atom": 80, "magnetic_order": "ferromagnetic", "kind_of_order_is_decided_in_this_method": false}, "notes_on_the_results": {"notes": ["Within 1.5 eV of the Fermi level the density of states, per eV and atom and averaged over about 0.1 eV, is highest (1.16) at +1.15 eV. Within 1.5 eV of the Fermi level it is lowest (0.53) at the lower end of that range.", "The remaining notes are on the crystal's structure and ground state.", "The magnetic order is undecided, since the lowest states are too close to rank with confidence. DFT often gives a metal weak moments that the real one lacks, so this one's may not be real."]}, "run_times": {"this_property": ["Our DFT code, r²SCAN single point with density of states, 2 runs (6 atoms, 2,184-point k-mesh for the density of states, spin-polarised): 23 s (308 k-points) and 58 s (1,122 k-points) on 16 vCPUs (AMD EPYC)."]}}